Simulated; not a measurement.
{"formula": "Bi2Sn2Te5", "space_group": "P-3m1", "property": "Seebeck coefficient against doping and temperature", "of": {"carriers": "holes"}, "method": {"name": "Boltzmann equation at a constant relaxation time, on r²SCAN's bands with spin–orbit coupling and without rVV10", "program": "The DFT code and BoltzTraP2 26.3.1", "known_error": "In our tests on six undoped semimetals at 300 K, it had the wrong sign in four, and missed the measured coefficients by 9 to 177 μV/K. In later tests with the DFT code on ScAs and WSi₂, whose bands overlap by over 1 eV, it had the right signs, and missed their small coefficients by up to 7 μV/K. In our tests on 18 doped crystals with gaps under 1 eV in r²SCAN, it missed 76 measured coefficients by 24 μV/K in the median, and nine in ten by under 100. Our checks add no k-points between the lines that a note describes, so a value can occasionally be off by several times what they show, above all where many bands cross near an edge, as in a supercell."}, "notes": ["Each mass is that of one parabolic band with as many holes and the same conductivity or Seebeck coefficient. Those are of the holes alone, and count the undoped crystal's own among them.", "The values without an axis are for grains of all orientations side by side.", "While one sign of carrier conducts, the coefficient depends on how the relaxation time changes with energy, and not on its length. The second set of values has scattering in proportion to the density of states, which in doped crystals missed measurements by more, nearly always falling short, and sometimes had the wrong sign. Among undoped semimetals it had the measured sign in CoSi, NbP, NbAs, TaAs and ScAs, but on r²SCAN's bands not in Fe₂VAl.", "The highest power factor is sought among the dopings of 10¹⁷ to 10²¹ per cm³ that give the coefficient the carriers' own sign, and leave the Fermi level within 0.5 eV of the overlap.", "Doping only moves the Fermi level in the static crystal's bands, which is crude at 10²¹ per cm³. Phonon drag and polarons are left out, and whether the crystal can be so doped or so heated isn't calculated.", "The remaining notes are on the crystal's structure and ground state.", "Without spin–orbit coupling, the gap in r²SCAN+rVV10 of a compound of Pb, Bi or Po can be far wider than the real one, as it is in PbTe and Bi₂Te₃.", "With spin–orbit coupling a gap in r²SCAN+rVV10 is usually too narrow, so it needn't be nearer the real one than the gap without."], "caution": "Some of these results are doubtful; see the notes after them.", "structure": {"cell": {"a": 4.43, "c": 17.761}, "sites": [["Bi", "2c", 0, 0, 0.323], ["Sn", "2d", "1/3", "2/3", 0.1048], ["Te", "1a", 0, 0, 0], ["Te", "2d", "1/3", "2/3", 0.4179], ["Te", "2d", "1/3", "2/3", 0.7923]], "relaxed_in": "r²SCAN+rVV10", "starting_structure": "a calculated one from the Open Quantum Materials Database"}, "values": {"net_doping_per_cm3": [1e+18, 1e+19, 1e+20, 1e+21], "seebeck_coefficient_microvolt_per_K": {"300 K": [134, 163, 142, 44], "600 K": [118, 128, 167, 78], "900 K": [101, 106, 143, 103]}, "seebeck_coefficient_with_scattering_by_density_of_states_microvolt_per_K": {"300 K": [-10, 5, 52, -2], "600 K": [-48, -45, -4, 13], "900 K": [-40, -40, -32, 15]}, "seebeck_coefficient_by_axis_microvolt_per_K": {"a": {"300 K": [106, 140, 138, 41], "600 K": [85, 96, 149, 74], "900 K": [69, 75, 116, 97]}, "c": {"300 K": [254, 246, 155, 50], "600 K": [266, 263, 222, 87], "900 K": [234, 236, 229, 115]}}, "conductivity_over_relaxation_time_1e18_per_ohm_m_s": {"300 K": [3.6, 4.3, 14, 69], "600 K": [8.1, 8.4, 13, 61], "900 K": [12, 12, 15, 52]}, "conductivity_over_relaxation_time_by_axis_1e18_per_ohm_m_s": {"a": {"300 K": [4.4, 5.0, 16, 72], "600 K": [9.9, 10, 15, 63], "900 K": [15, 15, 17, 54]}, "c": {"300 K": [2.1, 2.7, 11, 65], "600 K": [4.5, 4.9, 10, 56], "900 K": [6.8, 7.1, 11, 48]}}, "undoped_seebeck_coefficient_microvolt_per_K": {"300 K": 130, "600 K": 117, "900 K": 100}, "undoped_seebeck_coefficient_with_scattering_by_density_of_states_microvolt_per_K": {"300 K": -12, "600 K": -49, "900 K": -40}, "undoped_seebeck_coefficient_by_axis_microvolt_per_K": {"a": {"300 K": 101, "600 K": 83, "900 K": 69}, "c": {"300 K": 255, "600 K": 266, "900 K": 234}}, "undoped_conductivity_over_relaxation_time_1e18_per_ohm_m_s": {"300 K": 3.6, "600 K": 8.1, "900 K": 12}, "undoped_conductivity_over_relaxation_time_by_axis_1e18_per_ohm_m_s": {"a": {"300 K": 4.4, "600 K": 9.9, "900 K": 15}, "c": {"300 K": 2.0, "600 K": 4.4, "900 K": 6.8}}, "undoped_carriers_of_each_sign_per_cm3": {"300 K": 1.5e+19, "600 K": 4.8e+19, "900 K": 9.4e+19}, "fermi_level_below_the_valence_band_top_eV": {"300 K": [-0.02, -0.01, 0.04, 0.18], "600 K": [-0.06, -0.05, 0.0, 0.16], "900 K": [-0.09, -0.09, -0.05, 0.14]}, "conductivity_mass_in_electron_masses": {"300 K": [0.18, 0.18, 0.21, 0.41], "600 K": [0.28, 0.28, 0.3, 0.47], "900 K": [0.39, 0.39, 0.4, 0.55]}, "seebeck_mass_in_electron_masses": {"300 K": [1.3, 1.3, 1.3, 1.5], "600 K": [1.4, 1.4, 1.4, 1.4], "900 K": [1.4, 1.4, 1.4, 1.3]}, "highest_power_factor_over_relaxation_time_1e10_W_per_m_K2_s": {"300 K": 29, "600 K": 53, "900 K": 63}, "doping_at_that_power_factor_per_cm3": {"300 K": 1e+20, "600 K": 3e+20, "900 K": 6e+20}, "seebeck_coefficient_at_that_power_factor_microvolt_per_K": {"300 K": 140, "600 K": 135, "900 K": 133}, "overlap_of_these_bands_eV": 0.03}, "ground_state": {"method": "r²SCAN+rVV10", "program": "dft", "energy_above_hull_meV_per_atom": 3, "magnetic_order": "none"}, "notes_on_the_results": {"notes": ["The undoped crystal's own electrons and holes change the coefficient by 10 μV/K or more up to 10¹⁹ per cm³ at 300 K, up to 10²⁰ at 600 K and up to 10²⁰ at 900 K, and the second set's often at heavier doping and lower temperature too. Those values hang on the overlap, and on giving electrons and holes the same relaxation time. r²SCAN can close a real gap. HSE06 gives these bands no gap.", "The bands have an overlap of 0.03 eV, against a gap of 0.60 eV without spin–orbit coupling. A narrow gap or an overlap can change much with the method, and these results with it.", "The sums count the calculated bands' states within 1.2 eV of the band edges, with BoltzTraP2's limit on the Fermi function's argument (fd._FD_XMAX) set to 60. For the second set, our script finds the mean squared velocity at each energy in bins of 0.005 meV, on up to eight randomly shifted k-meshes.", "BoltzTraP2 interpolated the bands from 4,498 k-points that symmetry leaves distinct, and misses further points near the edges by about 1 meV. The crystal's lattice planes lie up to 17.8 Å apart, so each k-point near a band edge was put on a line of 16 across the zone, at right angles to those planes. As a check, the sums were repeated with lines of half as many, and with a Fourier series that is smoother from one line to the next, and on a coarser mesh of the interpolated bands, each time with other random shifts. That changes the given tables of Seebeck coefficients and conductivities by 1% or less, with a coefficient's size taken as at least 86 μV/K and at most 500.", "The undoped values hang on the overlap, and the coefficient above all on the assumption that electrons and holes have the same relaxation time. At 300, 600 and 900 K the two sets disagree even in its sign, so the bands alone don't settle it."]}, "run_times": {"this_property": ["r²SCAN single point, 2 runs (9 atoms): 9 s (36 k-points) and 9 s (225 k-points) on 4 vCPUs.", "r²SCAN single point with band energies, 2 runs (9 atoms, 98 k-points): 14 s (bands at 23 k-points) and 29 s (bands at 71 k-points) on 4 vCPUs (Intel Xeon).", "r²SCAN+SOC single point with band energies, 4 runs (9 atoms, 98 k-points): from 25 s (bands at 27 k-points) to 76 s (bands at 199 k-points) on 16 vCPUs (AMD EPYC), summing to 3.5 min.", "r²SCAN+SOC single point with band energies, 16 runs (9 atoms, 98 k-points): from 57 s to 6.0 min (both of those: bands at 245 k-points) on 16 vCPUs (Intel Xeon), summing to 47 min.", "BoltzTraP2, band interpolation and Boltzmann transport, 2 runs (9 atoms, 8 bands, 4,498 irreducible k-points): 3.0 to 4.5 min each on 16 vCPUs.", "BoltzTraP2, band interpolation and Boltzmann transport, 2 runs (9 atoms, 8 bands): 1.8 min (2,258 irreducible k-points) and 3.2 min (4,498 irreducible k-points) on 4 vCPUs (AMD EPYC).", "Together these used 16 vCPU-hours."]}}